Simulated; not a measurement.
{"formula": "AgCuIn2S4", "space_group": "I-42m", "property": "piezoelectric response", "method": {"name": "r²SCAN, from the Berry phases and stresses of strained cells, the Born charges and the vibrations at Γ, at 0 K", "program": "dft", "known_error": "In our tests of r²SCAN on three crystals like wurtzite, d₃₃ was 2 to 20% from the measured one, and a soft crystal's coefficients, or those whose electrons' and atoms' parts largely cancel, can be much further off."}, "notes": ["The coefficients are the independent ones of one domain, in Voigt's notation, with x along a and y in the plane of a and b. e is for a held strain, and d for a free crystal.", "The remaining notes are on the crystal's structure and ground state.", "r²SCAN puts Cu's and Ag's filled d levels too high, so such a compound's gap is typically 0.6 to 1.1 eV too narrow, and can close."], "structure": {"cell": {"a": 5.681, "c": 11.296}, "sites": [["Ag", "2a", 0, 0, 0], ["Cu", "2b", 0, 0, 0.5], ["In", "4d", 0, 0.5, 0.25], ["S", "8i", 0.2316, 0.2316, 0.3803]], "relaxed_in": "r²SCAN", "starting_structure": "a calculated one from the Alexandria database"}, "values": {"largest_longitudinal_e_C_per_m2": 0.31, "largest_longitudinal_d_pC_per_N": 5.2, "largest_shear_d_pC_per_N": 10.2, "size_of_hydrostatic_d_pC_per_N": 0.0, "largest_longitudinal_g_mV_m_per_N": 49.3, "largest_thickness_coupling_k2_percent": 0.9, "largest_shear_thickness_coupling_k2_percent": 2.7, "largest_clamped_film_e31f_C_per_m2": 0.31, "largest_harvesting_figure_GPa": 0.9, "e_C_per_m2": {"e14": -0.3, "e36": -0.21}, "d_pC_per_N": {"d14": -10.2, "d36": -6.5}, "elastic_constants_GPa": {"C11": 85.1, "C12": 62.4, "C13": 58.1, "C33": 80.8, "C44": 29.0, "C66": 32.5}}, "ground_state": {"method": "r²SCAN", "program": "dft", "energy_above_hull_meV_per_atom": 6, "magnetic_order": "none"}, "notes_on_the_results": {"notes": ["The longitudinal e is largest in size along (x, y, z) = (0.58, 0.58, 0.58), at −0.31 C/m². Of that, +0.71 comes from the electrons with the atoms held, and −1.02 from the atoms' shifts.", "A plate's most nearly longitudinal thickness vibration has a coupling k² of up to 0.9%, with the plate's normal along (x, y, z) = (0.57, 0.57, 0.60). Along it, the static permittivity with the cell held is 11.6, and the stiffness against stretching is 108 GPa. A shear thickness vibration's k² is up to 2.7%, with the normal along the lattice's [110]. Its motion is along (x, y, z) = (0.00, 0.00, 1.00), with an e of 0.30 C/m² in size and a stiffness at zero field of 29.0 GPa. The static permittivity along that normal is 12.1.", "In a film that its substrate holds in the plane, the transverse coefficient e₃₁,f, which is the charge on its faces for a stretch in the plane, is up to 0.31 C/m² in size, with the film's normal along (x, y, z) = (0.57, 0.57, 0.60). With that normal, e₃₁,f is +0.31 C/m² for a stretch along (x, y, z) = (−0.42, −0.42, 0.80), against +0.27 for one across that. Of the +0.31, −0.70 comes from the electrons with the atoms held, and +1.01 from the atoms' shifts, to which the vibration at 214 cm⁻¹ (77% S and 12% Cu, by kinetic energy) gives +0.57. The harvesting figure e₃₁,f²/ε is up to 0.9 GPa, with the normal along (x, y, z) = (0.56, 0.56, 0.60), where the film's relative permittivity is 11.7.", "In size, the largest longitudinal d is 5.2 pC/N, along (x, y, z) = (0.58, 0.58, 0.58). The largest voltage coefficient g of a plate with electrodes on its faces, which is d over the free crystal's permittivity, both along its normal, is 49.3 mV m/N, along (x, y, z) = (0.57, 0.57, 0.59). The largest shear coefficient of any cut is 10.2 pC/N in size, with the field along a, and the shear in the plane normal to the field. The crystal isn't polar, so an equal pressure on all sides gives no polarisation."]}, "run_times": {"this_property": ["r²SCAN DFPT Γ-point phonons, permittivity and Born charges with their ground state (8 atoms, 200 k-points, 10×10×10 k-mesh for the density and further k-points of its own for the field's response): 81 s on 16 vCPUs (AMD EPYC).", "r²SCAN single point with Berry-phase polarisation, 3 runs (8 atoms, 8×8×8 k-mesh): 58 to 81 s each on 4 vCPUs (AMD EPYC), summing to 3.6 min.", "r²SCAN single point with Berry-phase polarisation, 2 runs (8 atoms, 8×8×8 k-mesh): 33 to 38 s each on 16 vCPUs (AMD EPYC).", "Together these used 55 vCPU-minutes."]}}